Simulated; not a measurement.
{"formula": "UO2", "space_group": "Fm-3m", "property": "relaxed structure and ground state", "method": {"name": "vdW-DF3-opt2", "program": "VASP 6.6.1", "in_general": "The crystal is relaxed with density functional theory in VASP, a plane-wave PAW code, using vdW-DF3-opt2, a nonlocal van der Waals functional, with spin. DFT starts from a learned potential's guess (PET-MAD or PET-OMat) where that lies near the starting structure, and from the starting structure too where the guess goes far. A few collinear magnetic orders are tried wherever a moment survives, and the relaxation keeps the starting symmetry unless such an order lowers it. All this is at 0 K, for perfectly ordered crystals, without zero-point energy, spin–orbit coupling or a Hubbard U. VASP gives the energies, forces and stresses, and our own optimiser moves the atoms and the cell, with the stress corrected for the finite cutoff.", "caveats": ["The moments on uranium are the spins alone, without the orbital moment, which opposes the spin and is usually as large or larger. The real moments on uranium, and their order, may be quite different, or they may vanish.", "A partly filled f shell can have several states, which VASP didn't search, so this one may not be the lowest. We haven't tested this functional against measurements on such crystals.", "The ground state's runs didn't search the filling of the open d or f shell, so a state of lower energy, perhaps with a gap, may have been missed."]}, "notes": ["The moments on uranium are the spins alone, without the orbital moment, which opposes the spin and is usually as large or larger. The real moments on uranium, and their order, may be quite different, or they may vanish.", "Uranium has no stable isotope, so this crystal is radioactive.", "A partly filled f shell can have several states, which VASP didn't search, so this one may not be the lowest. We haven't tested this functional against measurements on such crystals."], "caution": "Some of these results are doubtful; see the notes after them.", "structure": {"cell": {"a": 5.391}, "sites": [["U", "4a", 0, 0, 0], ["O", "8c", 0.25, 0.25, 0.25]], "relaxed_in": "vdW-DF3-opt2", "starting_structure": "a measured one from the Crystallography Open Database", "before_relaxation": {"space_group": "Fm-3m", "cell": {"a": 5.468}, "sites": [["U", "4a", 0, 0, 0], ["O", "8c", 0.25, 0.25, 0.25]]}}, "values": {"volume_Å3_per_atom": 13.05, "density_g_per_cm3": 11.45, "formation_energy_eV_per_atom": -3.478, "band_gap_eV": 0.0, "magnetic_order": "ferromagnetic", "net_spin_moment_μB_per_formula_unit": 2.0, "largest_atomic_spin_moment_μB": 1.68}, "measured": ["Measured at an unlisted temperature: a = 5.468 Å (Wyckoff, Crystal Structures, volume 1, 1963; COD 9009049). The relaxed volume is 4.2% smaller."], "notes_on_the_results": {"notes": ["Relaxed UO₂: space group Fm-3m, 3 atoms in the primitive cell, 13.05 Å³ per atom, 11.45 g/cm³", "Neighbours: U has 8 O at 2.33 Å [UO₈ cube]. O has 4 U at 2.33 Å. The shortest U–U distance is 3.81 Å.", "Formation energy: −3.478 eV per atom, from α-U (space group Cmcm) and O₂ molecules.", "Magnetism: ferromagnetic, with a net moment of 2.00 μB per formula unit (μ₀M = 0.595 T). The moments within atomic spheres, whose radii are about 0.4 of each atom's shortest bond and so grow with it, are U 1.68, O −0.04 μB.", "This is the lowest state found from 15 collinear starts. On the structure relaxed from parallel spins, rougher runs with fewer k-points give the states these energies in meV per U, by the share of U–U pairs that are opposed: parallel, 0; 1/4 at 3.81 Å and half at 5.39 Å, +50; 1/3 at 3.81 Å and 1/3 at 5.39 Å, +79; half at 3.81 Å and all at 5.39 Å, +110. With each relaxed and with the full k-points, the best other state of short period lies 106 meV per U higher. An order that turns over less often, as with two layers up and two down, or unevenly, as with one spin in four, lies closer to parallel spins, at +49 meV per U with the full k-points, but isn't counted as the best other state. At least one more order whose period is longer than the shortest in its direction lies closer too, and isn't counted either. The list leaves out further states, from +145 up.", "The fillings of the 5f orbitals in these states weren't compared, so some of the difference between them may not be a coupling of the spins. A test from parallel spins can end in the filling that they have here, and so can't rule that out.", "Band gap (vdW-DF3-opt2): none, so it is a metal. The density of states at the Fermi level, averaged over about 0.1 eV, is 1.72 per eV per atom. Its spin polarisation is 100%, in favour of the majority spin. It is a half-metal: the minority spin has a gap of 3.97 eV, with the Fermi level 3.61 eV above the gap's lower edge. But vdW-DF3-opt2 puts the filled 5f levels of uranium too high and the empty ones too low, which can close a gap, and makes what is said of the two spins unreliable. Such salts are usually insulators, so the real crystal may well have a gap."], "on_the_method": {"caveats": ["Band gap (vdW-DF3-opt2): none, so it is a metal. The density of states at the Fermi level, averaged over about 0.1 eV, is 1.72 per eV per atom. Its spin polarisation is 100%, in favour of the majority spin. It is a half-metal: the minority spin has a gap of 3.97 eV, with the Fermi level 3.61 eV above the gap's lower edge. But vdW-DF3-opt2 puts the filled 5f levels of uranium too high and the empty ones too low, which can close a gap, and makes what is said of the two spins unreliable. Such salts are usually insulators, so the real crystal may well have a gap."]}}, "run_times": {"this_calculation": ["VASP, vdW-DF3-opt2 single point, 21 runs: from 13 s (3 atoms, 7×7×7 k-mesh, light settings) to 4.4 min (12 atoms, 432 k-points, spin-polarised) on 16 vCPUs, summing to 21 min.", "The learned potential PET-OMat, finite-difference Hessian to precondition DFT's relaxation, 5 runs: from 7 s to 11 s (both of those: 3 atoms) on 4 vCPUs (AMD EPYC), summing to 45 s.", "VASP, vdW-DF3-opt2 relaxation, 5 runs (spin-polarised, 3 steps): from 56 s (3 atoms, 8×8×8 k-mesh) to 5.6 min (12 atoms, 128 k-points) on 16 vCPUs, summing to 15 min.", "VASP, vdW-DF3-opt2 single point with band energies (3 atoms, 14×14×14 k-mesh, bands at 130 k-points, spin-polarised): 71 s on 16 vCPUs (Intel Xeon).", "Together these used 10 vCPU-hours."]}}